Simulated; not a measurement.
{"formula": "Mg17PtAl11", "space_group": "Cm", "property": "electric field gradients and quadrupole couplings", "method": {"name": "r²SCAN", "program": "dft", "known_error": "These runs use's own PAW data, which differ from the ground state's."}, "notes": ["The gradients are for atoms at rest. Vzz is the tensor's principal value of largest size. A coupling is the size of eQVzz/h, for the isotope's tabulated quadrupole moment Q (Stone, IAEA, INDC(NDS)-0833, 2021). A site's number counts its element's sites in the structure's order.", "Spin–orbit coupling is left out, which can move the gradients at and beside Pt. In our tests it moved some heavy elements' by next to nothing, and Bi's in Bi₂Se₃ by over half.", "We haven't compared a gradient at Pt with measurement, so the known error doesn't cover it."], "caution": "Some of these results are doubtful; see the notes after them.", "structure": {"cell": {"a": 10.402, "b": 14.741, "c": 8.928, "beta": 125.07}, "sites": [["Mg", "2a", 0, 0, 0], ["Mg", "2a", -0.0007, 0, 0.6432], ["Mg", "2a", 0.3165, 0, 0.7053], ["Mg", "2a", 0.3493, 0, 0.3421], ["Mg", "2a", 0.6122, 0, 0.2802], ["Mg", "4b", 0.0164, 0.3015, 0.3121], ["Mg", "4b", 0.0458, 0.3606, 0.9981], ["Mg", "4b", 0.2007, 0.1994, 0.6811], ["Mg", "4b", 0.3291, 0.3313, 0.002], ["Mg", "4b", 0.3405, 0.345, 0.3865], ["Mg", "4b", 0.4433, 0.158, 0.5975], ["Pt", "2a", 0.8199, 0, 0.179], ["Al", "2a", 0.6408, 0, 0.8324], ["Al", "4b", 0.0848, 0.0905, 0.3583], ["Al", "4b", 0.1844, 0.1827, 0.1848], ["Al", "4b", 0.2258, 0.4083, 0.6317], ["Al", "4b", 0.2761, 0.0899, 0.9948], ["Al", "4b", 0.4982, 0.3179, 0.8111]], "relaxed_in": "r²SCAN", "starting_structure": "a calculated one from the Materials Project"}, "values": {"sites": {"Mg1": {"Vzz_1e21_V_per_m2": -0.32, "asymmetry": 0.4, "isotope": "25Mg", "quadrupole_coupling_size_MHz": 1.52, "highest_NQR_line_MHz": 0.444}, "Mg2": {"Vzz_1e21_V_per_m2": 0.31, "asymmetry": 0.63, "isotope": "25Mg", "quadrupole_coupling_size_MHz": 1.47, "highest_NQR_line_MHz": 0.414}, "Mg3": {"Vzz_1e21_V_per_m2": -0.65, "asymmetry": 0.63, "isotope": "25Mg", "quadrupole_coupling_size_MHz": 3.11, "highest_NQR_line_MHz": 0.875}, "Mg4": {"Vzz_1e21_V_per_m2": 0.24, "asymmetry": 0.41, "isotope": "25Mg", "quadrupole_coupling_size_MHz": 1.14, "highest_NQR_line_MHz": 0.331}, "Mg5": {"Vzz_1e21_V_per_m2": -1.27, "asymmetry": 0.39, "isotope": "25Mg", "quadrupole_coupling_size_MHz": 6.09, "highest_NQR_line_MHz": 1.78}, "Mg6": {"Vzz_1e21_V_per_m2": 0.49, "asymmetry": 0.65, "isotope": "25Mg", "quadrupole_coupling_size_MHz": 2.37, "highest_NQR_line_MHz": 0.664}, "Mg7": {"Vzz_1e21_V_per_m2": 0.4, "asymmetry": 0.53, "isotope": "25Mg", "quadrupole_coupling_size_MHz": 1.93, "highest_NQR_line_MHz": 0.552}, "Mg8": {"Vzz_1e21_V_per_m2": -0.57, "asymmetry": 0.55, "isotope": "25Mg", "quadrupole_coupling_size_MHz": 2.73, "highest_NQR_line_MHz": 0.777}, "Mg9": {"Vzz_1e21_V_per_m2": 0.56, "asymmetry": 0.91, "isotope": "25Mg", "quadrupole_coupling_size_MHz": 2.71, "highest_NQR_line_MHz": 0.727}, "Mg10": {"Vzz_1e21_V_per_m2": -0.83, "asymmetry": 0.7, "isotope": "25Mg", "quadrupole_coupling_size_MHz": 4.0, "highest_NQR_line_MHz": 1.11}, "Mg11": {"Vzz_1e21_V_per_m2": 0.49, "asymmetry": 0.55, "isotope": "25Mg", "quadrupole_coupling_size_MHz": 2.34, "highest_NQR_line_MHz": 0.666}, "Pt": {"Vzz_1e21_V_per_m2": 2.98, "asymmetry": 0.76, "Vzz_axis": "along b"}, "Al1": {"Vzz_1e21_V_per_m2": -1.66, "asymmetry": 0.42, "isotope": "27Al", "quadrupole_coupling_size_MHz": 5.88, "highest_NQR_line_MHz": 1.71}, "Al2": {"Vzz_1e21_V_per_m2": -1.05, "asymmetry": 0.2, "isotope": "27Al", "quadrupole_coupling_size_MHz": 3.73, "highest_NQR_line_MHz": 1.11}, "Al3": {"Vzz_1e21_V_per_m2": -0.73, "asymmetry": 0.52, "isotope": "27Al", "quadrupole_coupling_size_MHz": 2.57, "highest_NQR_line_MHz": 0.736}, "Al4": {"Vzz_1e21_V_per_m2": -0.32, "asymmetry": 0.19, "isotope": "27Al", "quadrupole_coupling_size_MHz": 1.13, "highest_NQR_line_MHz": 0.338}, "Al5": {"Vzz_1e21_V_per_m2": 0.4, "asymmetry": 0.53, "isotope": "27Al", "quadrupole_coupling_size_MHz": 1.41, "highest_NQR_line_MHz": 0.403}, "Al6": {"Vzz_1e21_V_per_m2": 0.31, "asymmetry": 0.65, "isotope": "27Al", "quadrupole_coupling_size_MHz": 1.09, "highest_NQR_line_MHz": 0.305}}}, "ground_state": {"method": "r²SCAN", "program": "dft", "energy_above_hull_meV_per_atom": 16, "magnetic_order": "none"}, "notes_on_the_results": {"notes": ["At Pt, a coarser mesh of k-points changes the gradient by 10%.", "By Löwdin's projections in the DFT code, Pt's d orbitals hold 9.29 electrons, and dxy + dx²−y² − (dxz + dyz)/2 − dz² is −0.04, with z along the axis of Vzz. These counts move charge from anions to cations, so they compare only between sites with like neighbours, and to about 0.03 electron. A positive imbalance makes Vzz more positive, but uneven p orbitals, which aren't counted, often outweigh it.", "The gradient at Pt is what is left of large parts that cancel.", "At Mg1, Mg2, Mg3, Mg4, Mg5, Mg6, Mg7, Mg8, Mg9, Mg10, Mg11, Al1, Al2, Al3, Al4, Al5 and Al6, a coarser mesh of k-points may change the gradient by up to a quarter, or by 0.04 × 10²¹ V/m² where it is small.", "Where the asymmetry is near 1, Vzz's sign and axis say little."]}, "run_times": {"this_property": ["r²SCAN single point with electric field gradients (29 atoms, 192 k-points): 2.3 min on 4 vCPUs (Intel Xeon).", "r²SCAN single point with electric field gradients on a coarser k-mesh as a check (29 atoms, 96 k-points): 80 s on 4 vCPUs (Intel Xeon).", "r²SCAN single point (29 atoms, 180 k-points): 37 s on 16 vCPUs (AMD EPYC).", "Together these used 24 vCPU-minutes."]}}